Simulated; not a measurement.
{"formula": "Hf4NiZn3", "space_group": "P4/mmm", "property": "electric field gradients and quadrupole couplings", "method": {"name": "r²SCAN", "program": "our DFT code", "known_error": "In our tests on 74 crystals, none a known magnet or with a U, 83 quadrupole couplings lay typically 10% from the measured ones, but small ones can be far off, and in four salts with nearly degenerate d orbitals Fe's Mössbauer splittings were mostly 1.6 to 3 times too large."}, "notes": ["The gradients are for atoms at rest. Vzz is the tensor's principal value of largest size. A coupling is the size of eQVzz/h, for the isotope's tabulated quadrupole moment Q (Stone, IAEA, INDC(NDS)-0833, 2021). A site's number counts its element's sites in the structure's order.", "Spin–orbit coupling is left out, which can move the gradients at and beside Hf. In our tests it moved some heavy elements' by next to nothing, and Bi's in Bi₂Se₃ by over half.", "The gradient at Ni is less sure than the known error says. In our repeats of gradients over 0.3 × 10²¹ V/m² that passed our other checks, our DFT code's and VASP's sizes differed by over a quarter at 17 of 48 sites of Ni and 12 of 44 of Ir, against 4% of all others.", "The gradients are those of the magnetic state, whose order, uneven filling of the orbitals or slight distortion can give a site a gradient or an asymmetry that the structure's symmetry forbids. Where it makes a site's atoms differ, the largest is given. An NQR line leaves out the hyperfine field of that order, which would split it.", "The remaining notes are on the crystal's structure and ground state.", "r²SCAN can give a metal moments that are too large, or that the real one lacks, and can choose the wrong order."], "caution": "Some of these results are doubtful; see the notes after them.", "structure": {"cell": {"a": 3.245, "c": 13.074}, "sites": [["Hf", "2g", 0, 0, 0.1173], ["Hf", "2g", 0, 0, 0.3724], ["Ni", "1c", 0.5, 0.5, 0], ["Zn", "1d", 0.5, 0.5, 0.5], ["Zn", "2h", 0.5, 0.5, 0.2455]], "relaxed_in": "r²SCAN", "starting_structure": "a calculated one from the Alexandria database"}, "values": {"sites": {"Hf1": {"Vzz_1e21_V_per_m2": 0.53, "asymmetry": 0.0, "isotope": "177Hf", "quadrupole_coupling_size_MHz": 43.4, "highest_NQR_line_MHz": 9.3}, "Hf2": {"Vzz_1e21_V_per_m2": 0.15, "asymmetry": 0.0, "isotope": "177Hf", "quadrupole_coupling_size_MHz": 12.5, "highest_NQR_line_MHz": 2.69}, "Ni": {"Vzz_1e21_V_per_m2": -1.64, "asymmetry": 0.0, "isotope": "61Ni", "quadrupole_coupling_size_MHz": 6.42, "highest_NQR_line_MHz": 3.21}, "Zn1": {"Vzz_1e21_V_per_m2": 0.18, "asymmetry": 0.0, "Vzz_axis": "along c", "isotope": "67Zn", "quadrupole_coupling_size_MHz": 0.545, "highest_NQR_line_MHz": 0.164}, "Zn2": {"Vzz_1e21_V_per_m2": 0.16, "asymmetry": 0.0, "Vzz_axis": "along c", "isotope": "67Zn", "quadrupole_coupling_size_MHz": 0.485, "highest_NQR_line_MHz": 0.145}}}, "ground_state": {"method": "r²SCAN", "program": "our DFT code", "energy_above_hull_meV_per_atom": 55, "magnetic_order": "antiferromagnetic", "kind_of_order_is_decided_in_this_method": false}, "notes_on_the_results": {"notes": ["At Zn1, a coarser mesh of k-points changes the gradient by 11%.", "At Zn2, a coarser mesh of k-points changes the gradient by 12%.", "At Hf1, Hf2 and Ni, a coarser mesh of k-points may change the gradient by up to a quarter, or by 0.04 × 10²¹ V/m² where it is small.", "The remaining notes are on the crystal's structure and ground state.", "The magnetic order is undecided, since the lowest states are too close to rank with confidence."]}, "run_times": {"this_property": ["Our DFT code, r²SCAN single point with electric field gradients, 2 runs (16 atoms, spin-polarised): 78 s (324 k-points) and 1.7 min (784 k-points) on 16 vCPUs."]}}